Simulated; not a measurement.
{"formula": "CaCl2·2H2O", "space_group": "Pbcn", "property": "Seebeck coefficient against doping and temperature", "of": {"carriers": "holes"}, "method": {"name": "Boltzmann equation at a constant relaxation time, on r²SCAN's bands with spin–orbit coupling and without rVV10", "program": "The DFT code and BoltzTraP2 26.3.1", "known_error": "In our only tests with gaps over 1 eV in r²SCAN, on three oxides and TiCoSb, whose gaps reach 2.2 eV, it fell short of all 14 measured coefficients, typically by a third. Our checks add no k-points between the lines that a note describes, so a value can occasionally be off by several times what they show, above all where many bands cross near an edge, as in a supercell."}, "notes": ["Each mass is that of one parabolic band with as many holes and the same conductivity or Seebeck coefficient.", "While one sign of carrier conducts, the coefficient depends on how the relaxation time changes with energy, and not on its length. The second set of values has scattering in proportion to the density of states, which in doped crystals missed measurements by more, nearly always falling short, and sometimes had the wrong sign.", "Doping only moves the Fermi level in the static crystal's bands, which is crude at 10²¹ per cm³. Phonon drag and polarons are left out, and whether the crystal can be so doped or so heated isn't calculated.", "The remaining notes are on the crystal's structure and ground state.", "A real form can lie above another if it is made at high pressure or temperature. DFT can also misrank two forms, as r²SCAN puts rutile above anatase, and hcp Co above bcc.", "The gap in r²SCAN+rVV10 is typically 20 to 30% too narrow, by our tests."], "caution": "Some of these results are doubtful; see the notes after them.", "structure": {"cell": {"a": 5.85, "b": 7.326, "c": 11.83}, "sites": [["Ca", "4c", 0, 0.2389, 0.25], ["O", "8d", 0.2258, 0.2809, 0.611], ["H", "8d", 0.0795, 0.2172, 0.6123], ["H", "8d", 0.2695, 0.1508, 0.0405], ["Cl", "8d", 0.218, 0.0337, 0.8693]], "relaxed_in": "r²SCAN+rVV10", "starting_structure": "a measured one from the Crystallography Open Database"}, "values": {"net_doping_per_cm3": [1e+18, 1e+19, 1e+20, 1e+21], "seebeck_coefficient_microvolt_per_K": {"300 K": [781, 583, 384, 188], "600 K": [819, 620, 422, 220], "900 K": [832, 634, 435, 233]}, "seebeck_coefficient_with_scattering_by_density_of_states_microvolt_per_K": {"300 K": [764, 566, 369, 185], "600 K": [821, 622, 424, 224], "900 K": [835, 636, 438, 236]}, "seebeck_coefficient_by_axis_microvolt_per_K": {"a": {"300 K": [721, 523, 324, 127], "600 K": [791, 592, 394, 200], "900 K": [852, 653, 455, 263]}, "b": {"300 K": [786, 587, 389, 192], "600 K": [820, 622, 423, 221], "900 K": [831, 632, 434, 231]}, "c": {"300 K": [713, 515, 316, 120], "600 K": [781, 582, 384, 190], "900 K": [865, 667, 469, 281]}}, "conductivity_over_relaxation_time_1e18_per_ohm_m_s": {"300 K": [0.0076, 0.076, 0.76, 7.4], "600 K": [0.0064, 0.064, 0.64, 6.2], "900 K": [0.0051, 0.051, 0.51, 4.9]}, "conductivity_over_relaxation_time_by_axis_1e18_per_ohm_m_s": {"a": {"300 K": [0.0013, 0.013, 0.12, 0.98], "600 K": [0.00071, 0.0071, 0.07, 0.62], "900 K": [0.00056, 0.0056, 0.055, 0.52]}, "b": {"300 K": [0.021, 0.21, 2.1, 21], "600 K": [0.018, 0.18, 1.8, 18], "900 K": [0.015, 0.15, 1.5, 14]}, "c": {"300 K": [0.00041, 0.0041, 0.04, 0.3], "600 K": [0.00022, 0.0022, 0.021, 0.18], "900 K": [0.00017, 0.0017, 0.017, 0.16]}}, "fermi_level_below_the_valence_band_top_eV": {"300 K": [-0.17, -0.12, -0.05, 0.01], "600 K": [-0.4, -0.28, -0.16, -0.03], "900 K": [-0.63, -0.46, -0.28, -0.09]}, "conductivity_mass_in_electron_masses": {"300 K": [3.7, 3.7, 3.7, 3.8], "600 K": [4.4, 4.4, 4.4, 4.6], "900 K": [5.5, 5.5, 5.5, 5.8]}, "seebeck_mass_in_electron_masses": {"300 K": [9.3, 9.3, 9.2, 8.7], "600 K": [6.2, 6.2, 6.2, 5.7], "900 K": [4.6, 4.6, 4.5, 4.2]}, "highest_power_factor_over_relaxation_time_1e10_W_per_m_K2_s": {"300 K": 26, "600 K": 30, "900 K": 26}, "doping_at_that_power_factor_per_cm3": {"300 K": 1e+21, "600 K": 1e+21, "900 K": 1e+21}, "seebeck_coefficient_at_that_power_factor_microvolt_per_K": {"300 K": 188, "600 K": 220, "900 K": 233}, "gap_of_these_bands_eV": 6.08}, "ground_state": {"method": "r²SCAN+rVV10", "program": "dft", "energy_above_hull_meV_per_atom": 18, "magnetic_order": "none"}, "notes_on_the_results": {"notes": ["The bands have a gap of 6.08 eV, against a gap of 6.08 eV without spin–orbit coupling.", "Within 0.3 eV of their top, the valence bands have maxima at Γ (one valley), at a point near k = (0.35, 0, 0.5) (2 valleys, 0.01 eV lower), at the zone-boundary point k = (0.5, 0, 0.5) (one valley, shared by 2 bands, 0.03 eV lower), at Γ (one valley, 0.24 eV lower) and further off at other points. Here k is in the reciprocal axes of the conventional cell. Valleys with a barrier of under 15 meV between them count as one. Where two bands cross, the interpolation can make the crossing look like a valley.", "The sums count the calculated bands' states within 1.2 eV of the band edges, with BoltzTraP2's limit on the Fermi function's argument (fd._FD_XMAX) set to 60. For the second set, our script finds the mean squared velocity at each energy in bins of 0.005 meV, on up to eight randomly shifted k-meshes.", "BoltzTraP2 interpolated the bands from 432 k-points that symmetry leaves distinct, and misses further points near the edges by about 1 meV. The crystal's lattice planes lie up to 11.8 Å apart, so each k-point near a band edge was put on a line of 16 across the zone, at right angles to those planes. As a check, the sums were repeated with lines of half as many, and with a Fourier series that is smoother from one line to the next, each time with other random shifts. That changes the given tables of Seebeck coefficients and conductivities by 3% or less, with a coefficient's size taken as at least 86 μV/K and at most 500.", "The values without an axis are for grains of all orientations side by side. It can conduct under 5% as well along a and along c as it does at best, so the coefficient there is of little use.", "The highest power factor is sought among the dopings of 10¹⁷ to 10²¹ per cm³ that give the coefficient the carriers' own sign, and leave the Fermi level within 0.5 eV of the gap. At 300, 600 and 900 K it is still rising at one of those limits.", "The remaining notes are on the crystal's structure and ground state.", "The crystal lies 18 meV per atom above another structure of this formula, one built by analogy with a form of SrO₂H₄Cl₂, in space group C2/c."]}, "run_times": {"this_property": ["r²SCAN single point (36 atoms, 16 k-points): 17 s on 4 vCPUs (AMD EPYC).", "r²SCAN single point (36 atoms, 80 k-points): 10 s on 16 vCPUs (AMD EPYC).", "r²SCAN single point with band energies, 2 runs (36 atoms, 16 k-points): 9 s (bands at 12 k-points) and 13 s (bands at 59 k-points) on 16 vCPUs (AMD EPYC).", "r²SCAN+SOC single point with band energies, 3 runs (36 atoms, 16 k-points): from 33 s (bands at 24 k-points) to 56 s (bands at 86 k-points) on 16 vCPUs (AMD EPYC), summing to 2.0 min.", "r²SCAN+SOC single point with band energies, 2 runs (36 atoms, 16 k-points): 6.2 min (bands at 167 k-points) and 6.6 min (bands at 168 k-points) on 16 vCPUs (Intel Xeon).", "BoltzTraP2, band interpolation and Boltzmann transport, 3 runs (36 atoms, 28 bands): from 36 s (234 irreducible k-points) to 44 s (432 irreducible k-points) on 4 vCPUs (AMD EPYC), summing to 2.0 min.", "BoltzTraP2, band interpolation and search for valleys (36 atoms, 28 bands, 103 irreducible k-points): 2 s on 4 vCPUs (AMD EPYC).", "Together these used 4.3 vCPU-hours."]}}